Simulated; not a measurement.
{"formula": "NaU3O8", "space_group": "P-62m", "property": "orbital make-up of the electronic states", "method": {"name": "r²SCAN+U (U = 1 eV on uranium), with Löwdin's projections of the states", "program": "dft", "known_error": "We haven't tested it with a U on an f shell, and without a U another choice of orbitals often changes a share by 10 to 60% of itself, and typically moves a centre by 0.1 eV, or by 0.3 for an early metal's d and 0.7 for a metal's p."}, "notes": ["The DFT code projects the states on free atoms' orbitals, made orthogonal by Löwdin's method, and our own script averages over energy, so counts and shares are approximate.", "A shell's centre is the mean energy of the middle 80% of its filled states, over all its element's atoms, and its marks are the means around their 10% and 90% points. Its count includes its share of the bonds, so a formally empty shell has one too.", "What a shell has below the lowest energy that is counted, as in the 2s bands of N, O and F, is left out, so its count can be short.", "Energies are from the valence-band top, and states are counted down to −12 eV. A shell may have gaps between its marks, so its centre is a mean and needn't be a level. Weight in a distant band can pull a mark far out, and the centre too.", "The U lowers the filled states of the shell that it acts on and raises the empty ones, so these figures depend on its size.", "In reality the 5f states of U are much changed by spin–orbit coupling and by correlation, which are left out, so their figures are only a rough guide.", "The shares of the highest filled and the lowest empty state are means over any states that are degenerate with them. Those within 0.3 eV can differ, since a flatter band nearby can outweigh that state.", "The rest of the states lies in shells that aren't named, such as most elements' outer s, or in no orbital, as between the atoms. Most metals' empty p shells aren't projected on, so their neighbours' counts and shares take in part of that weight.", "The d shell of U is wide enough to take in part of the neighbours' states, so its weight in the filled states can be too high.", "The remaining notes are on the crystal's structure and ground state.", "The ground state's moments on uranium are the spins alone, without the orbital moments that spin–orbit coupling brings. The real moments on uranium, and their order, may be quite different, or they may vanish.", "In our tests on UO₂, CeO₂ and CeF₃, the gap in r²SCAN+U was about 1 to 3 eV too narrow (against the measured gaps in Chen and Kaltsoyannis, J. Phys. Chem. C 126, 11426, 2022; Lukens et al., Chemical Science, 2023; and Itoh et al., Journal of Luminescence, 2009).", "With spin–orbit coupling a gap in r²SCAN+U is usually too narrow, so it needn't be nearer the real one than the gap without.", "r²SCAN+U can choose the wrong magnetic order, or give one to a crystal that really has none."], "caution": "The crystal's structure or ground state is in some doubt; see the notes after the results.", "values": {"filled_shells": {"U 6d": {"electrons_per_atom": 1.5, "centre_eV": -4.06, "lower_mark_eV": -5.1, "upper_mark_eV": -2.6}, "U 5f": {"electrons_per_atom": 2.5, "centre_eV": -1.73, "lower_mark_eV": -3.8, "upper_mark_eV": -0.1}, "O 2p": {"electrons_per_atom": 4.6, "centre_eV": -3.0, "lower_mark_eV": -4.7, "upper_mark_eV": -1.6}}, "shares_within_0.3_eV_of_the_valence_band_top_percent": {"U 5f": 93, "O 2p": 5, "U 6d": 1, "the rest": 1}, "shares_within_0.3_eV_of_the_conduction_band_bottom_percent": {"U 5f": 91, "O 2p": 5, "U 6d": 2, "the rest": 2}, "shares_of_the_highest_filled_state_percent": {"U 5f": 87, "O 2p": 11, "U 6d": 1, "the rest": 1}, "shares_of_the_lowest_empty_state_percent": {"U 5f": 93, "O 2p": 4, "U 6d": 1, "the rest": 2}}, "structure": {"cell": {"a": 6.904, "c": 4.212}, "sites": [["Na", "1a", 0, 0, 0], ["U", "3g", 0.3596, 0, 0.5], ["O", "2d", "1/3", "2/3", 0.5], ["O", "3f", 0.3439, 0, 0], ["O", "3g", 0.7604, 0, 0.5]], "relaxed_in": "r²SCAN+U (U = 1 eV on uranium)", "starting_structure": "a calculated one from the Materials Project"}, "ground_state": {"method": "r²SCAN+U", "program": "dft", "energy_above_hull_meV_per_atom": 16, "magnetic_order": "antiferromagnetic"}, "notes_on_the_results": {"notes": ["The remaining notes are on the crystal's structure and ground state.", "Another structure of this formula, one built by analogy in space group Cmmm, lies 12 meV per atom below the crystal.", "The electrons with a U may settle in several states, and this is the lowest that a search found in this cell."]}, "run_times": {"this_property": ["r²SCAN+U single point with density of states (24 atoms, 75 k-points, 700-point k-mesh for the density of states, spin-polarised): 2.6 min on 16 vCPUs (Intel Xeon)."]}}